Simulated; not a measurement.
{"formula": "SrPtAl", "space_group": "P4/nmm", "property": "orbital make-up of the electronic states", "method": {"name": "r²SCAN, with Löwdin's projections of the states", "program": "our DFT code", "known_error": "In our tests on 61 crystals, our DFT code and VASP agreed within 0.05 eV on a centre and 1 point on a share nine times in ten, but another choice of orbitals often changes a share by 10 to 60% of itself, and typically moves a centre by 0.1 eV, or by 0.3 for an early metal's d and 0.7 for a metal's p."}, "notes": ["Our DFT code projects the states on free atoms' orbitals, made orthogonal by Löwdin's method, and our own script averages over energy, so counts and shares are approximate.", "A shell's centre is the mean energy of the middle 80% of its filled states, over all its element's atoms, and its marks are the means around their 10% and 90% points. Its count includes its share of the bonds, so a formally empty shell has one too.", "Energies are from the Fermi level, and states are counted down to −12 eV, or −17 for Al 3p. A shell may have gaps between its marks, so its centre is a mean and needn't be a level. Weight in a distant band can pull a mark far out, and the centre too.", "Densities of states are of both spins, and are converged to about 5%, except beside narrow peaks and in dips. Those at the Fermi level are averaged over about 0.1 eV, so beside a steep edge they take in its tail.", "The rest of the states lies in shells that aren't named, such as most elements' outer s, or in no orbital, as between the atoms. Most metals' empty p shells aren't projected on, so their neighbours' counts and shares take in part of that weight.", "The empty d shell of Sr is projected on for the shares, and not for the counts.", "The d shell of Sr is wide enough to take in part of the neighbours' states, so its weight at the Fermi level can be too high.", "These states are calculated without spin–orbit coupling, which would split Pt 5d."], "structure": {"origin_choice": 2, "cell": {"a": 4.314, "c": 7.567}, "sites": [["Sr", "2c", 0.25, 0.25, 0.3421], ["Pt", "2c", 0.25, 0.25, 0.8213], ["Al", "2a", 0.75, 0.25, 0]], "relaxed_in": "r²SCAN", "starting_structure": "a calculated one from the Alexandria database"}, "values": {"filled_shells": {"Pt 5d": {"electrons_per_atom": 9.2, "centre_eV": -3.63, "lower_mark_eV": -4.8, "upper_mark_eV": -2.7}, "Al 3p": {"electrons_per_atom": 2.2, "centre_eV": -3.6, "lower_mark_eV": -7.0, "upper_mark_eV": -0.4}}, "states_at_the_fermi_level_per_eV_per_atom": 0.6, "mean_states_per_eV_per_atom_in_ranges_from_the_fermi_level": {"−1.5 to 0 eV": 0.38, "−0.3 to 0 eV": 0.54, "0 to 0.3 eV": 0.61, "0 to 1.5 eV": 0.5}, "shares_at_the_fermi_level_percent": {"Sr 4d": 34, "Al 3p": 31, "Pt 5d": 13, "the rest": 22}, "states_at_the_fermi_level_per_eV_per_atom_of_its_element": {"Sr 4d": 0.6, "Pt 5d": 0.24, "Al 3p": 0.56}}, "ground_state": {"method": "r²SCAN", "program": "our DFT code", "energy_above_hull_meV_per_atom": 0, "magnetic_order": "none"}, "notes_on_the_results": {"notes": ["Within 1.5 eV of the Fermi level the density of states, per eV and atom and averaged over about 0.1 eV, is highest (0.77) at the upper end of that range. Within 1.5 eV of the Fermi level it is lowest (0.17) at −1.25 eV."]}, "run_times": {"this_property": ["Our DFT code, r²SCAN single point with density of states, 2 runs (6 atoms, 320 k-points, 2,025-point k-mesh for the density of states): 29 to 30 s each on 4 vCPUs (AMD EPYC).", "Of these, the runs added for the analysis of the shells (methods run: r²SCAN) used 2.0 vCPU-minutes.", "Of these, the runs added for the analysis of the Fermi level (methods run: r²SCAN) used 1.9 vCPU-minutes.", "A calculation may also rest on runs that weren't added for it."]}}